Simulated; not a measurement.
{"conductor": "Ru (hcp)", "boundary": "Σ7 (0001) twist boundary", "disorientation_deg": 21.8, "guest": "W", "series": ["The resistance that guests add to the Σ7 (0001) twist boundary of Ru (hcp)", "The resistance that W adds to conductors' grain boundaries"], "method": "Landauer transmission at zero bias between two semi-infinite perfect crystals, from plane-wave PAW DFT in our DFT code, in r²SCAN, PBEsol and LAK (the meta-GGA of Lebeda, Aschebrock and Kümmel), all on one structure. The junction's potential comes from a slab of 161 atoms, with about 15 Å or more of each crystal, k-points that span 38 Å or more, a Gaussian smearing of 0.1 eV and no search for lower electronic states. Each crystal's potential comes from a bulk run of its own. The plane waves fade out smoothly around 450 eV in r²SCAN, 360 eV in PBEsol and 570 eV in LAK. The conductance per area, G, is averaged over the electrons' energies at 300 K, with the atoms at rest, and is summed over 655 inequivalent k-points in r²SCAN, which the program refined. With G₁ and G₂ the perfect crystals' ballistic conductances, the specific resistance is 1/G − (1/G₁ + 1/G₂)/2, a formula that takes the arriving electrons' directions to be randomised. 1 fΩ m² is 10⁻¹⁵ Ω m². Those sizes and methods are of the cell with 2.26 guests per nm². The clean boundary has the same cutoffs, in its own repeat.", "structure_found_by": "The clean boundary is flat, ordered and at 0 K. 5,149 trials on interatomic potentials, ranked by the learned potential PET-MAD, proposed its forms. r²SCAN relaxed the best in a periodic bicrystal, whose boundaries are about 13 Å apart, and this is the lowest that ended soundly, or the simplest that ties with it. It was then set between two perfect crystals at r²SCAN's lattice, which were held at the offset of that bicrystal's grains, and r²SCAN relaxed the 17 Å between them again, in a slab with about 7 Å or more of each. At 0.75 guests per nm², a learned potential proposed the guest's sites, r²SCAN relaxed 6 of them, and the lowest sound one was taken. Each denser cell starts from that site in a smaller repeat, with no new search, so it needn't be the lowest form at its coverage, and whether it would form wasn't calculated. Every cell was relaxed as a bicrystal with guests at one of its two boundaries, whose grains could part and slide, and then between perfect crystals as the clean one was. The guests are an ordered array, and not a random one. The dilute guest had no moment over 0.1 μB, so no cell has spin.", "tests": "On 15 ordered grain boundaries in 11 conductors, 25 Å of each crystal in the slab changed the resistance by at most 0.5%. Relaxing a region about 10 Å thicker around each of those boundaries changed its resistance by at most 2%. As a second code, SIESTA with TBtrans repeated 200 of our smaller ordered boundaries in PBEsol, on the same structures and by the same formula. Of those, 95 had a guest, and 183 were drawn at random. It gave no result on 2 more. Our DFT code's whole resistance differed from SIESTA's by a median 1.3%, and by at most 20%. In seven null tests, in which the guest was the host's own atom in a shaken supercell, the resistance came within 1.5% of the clean boundary's, and our margin for a real change is twice that. Without the refined run, what the guests add in the main method moved by a median 0.2% of the clean boundary's resistance, and by at most 3%, in 51 cells of 19 cases. A null test at copper's coherent twin was then 3.6% off, so without that run the margin is 7% at a boundary that reflects under a tenth.", "lab_check": "We found no usable measurement of what a known amount of an impurity adds to a boundary's resistance. On elemental metals' clean boundaries this method missed its lab check, as in earlier studies, since real polycrystals resisted up to several times as much.", "the_dilute_site": {"about": "In r²SCAN, PBEsol and RPBE, on r²SCAN's structures, scaled to each method's lattice, at a fixed length and at 0 K. A negative energy favours the boundary over the guest's lowest site in the bulk. In 20 tests, twice the area moved such an energy by about 0.04 eV on average (3 to 6% of the mean size), and by 0.2 eV at most. The lab check above isn't of these energies.", "sort": "in place of Ru", "distance_from_the_boundary's_plane_A": 1.07, "segregation_energy_eV": {"r²SCAN": -0.16, "PBEsol": -0.17, "RPBE": -0.15}}, "by_coverage": [{"guests_per_nm2": 0.75, "guests'_spacing_along_their_rows_and_between_those_A": [12.4, 10.8], "doubts": ["Some of these results are doubtful; see the notes after them."], "results": {"r²SCAN": {"specific_resistance_fOhm_m2": 0.641, "conductance_per_fOhm_m2": 0.8103, "perfect_crystal's_ballistic_conductance_per_fOhm_m2": 1.69, "percent_of_channels_reflected": 51.9, "percent_that_must_reflect_for_want_of_a_channel_at_the_same_wavevector_of_this_cell": 2.0, "program's_estimate_of_the_k_sum's_error_in_the_conductance_percent": 0.7}, "PBEsol": {"specific_resistance_fOhm_m2": 0.638, "conductance_per_fOhm_m2": 0.8099, "perfect_crystal's_ballistic_conductance_per_fOhm_m2": 1.68, "percent_of_channels_reflected": 51.7, "percent_that_must_reflect_for_want_of_a_channel_at_the_same_wavevector_of_this_cell": 2.0, "program's_estimate_of_the_k_sum's_error_in_the_conductance_percent": 0.7}, "LAK": {"specific_resistance_fOhm_m2": 0.648, "conductance_per_fOhm_m2": 0.8072, "perfect_crystal's_ballistic_conductance_per_fOhm_m2": 1.69, "percent_of_channels_reflected": 52.3, "percent_that_must_reflect_for_want_of_a_channel_at_the_same_wavevector_of_this_cell": 2.5, "program's_estimate_of_the_k_sum's_error_in_the_conductance_percent": 0.7}}, "clean_boundary's_specific_resistance_fOhm_m2": {"r²SCAN": 0.627, "PBEsol": 0.625, "LAK": 0.633}, "added_resistance_fOhm_m2": {"r²SCAN": 0.014, "PBEsol": 0.013, "LAK": 0.015}, "added_as_percent_of_the_clean": {"r²SCAN": 2, "PBEsol": 2, "LAK": 2}, "agreement": "The change is within our margin of 3% in every method.", "in_r²SCAN": {"guest's_neighbours_within_1.25_times_its_shortest_bonds_A": {"Ru": [2.66, 2.66, 2.66, 2.69, 2.69, 2.69, 2.73, 2.73, 2.73, 2.73, 2.73, 2.73]}, "widening_over_the_clean_boundary_A": 0.01, "grains'_slide_from_the_start_A": 0.0, "largest_change_in_a_distance_under_3.5_A_from_the_start_A": 0.01, "guest's_Bader_charge_e": 0.85}, "notes_on_the_results": {"doubts": ["In r²SCAN and PBEsol and LAK this cell or the clean one lacks the second, refined self-consistent run, so their difference is less sure."]}}, {"guests_per_nm2": 2.26, "guests'_spacing_along_their_rows_and_between_those_A": [7.2, 6.2], "doubts": ["Some of these results are doubtful; see the notes after them."], "results": {"r²SCAN": {"specific_resistance_fOhm_m2": 0.687, "conductance_per_fOhm_m2": 0.7811, "perfect_crystal's_ballistic_conductance_per_fOhm_m2": 1.69, "percent_of_channels_reflected": 53.7, "percent_that_must_reflect_for_want_of_a_channel_at_the_same_wavevector_of_this_cell": 4.0, "program's_estimate_of_the_k_sum's_error_in_the_conductance_percent": 0.6}, "PBEsol": {"specific_resistance_fOhm_m2": 0.681, "conductance_per_fOhm_m2": 0.7826, "perfect_crystal's_ballistic_conductance_per_fOhm_m2": 1.68, "percent_of_channels_reflected": 53.3, "percent_that_must_reflect_for_want_of_a_channel_at_the_same_wavevector_of_this_cell": 4.0, "program's_estimate_of_the_k_sum's_error_in_the_conductance_percent": 0.6}, "LAK": {"specific_resistance_fOhm_m2": 0.701, "conductance_per_fOhm_m2": 0.7746, "perfect_crystal's_ballistic_conductance_per_fOhm_m2": 1.69, "percent_of_channels_reflected": 54.3, "percent_that_must_reflect_for_want_of_a_channel_at_the_same_wavevector_of_this_cell": 4.0, "program's_estimate_of_the_k_sum's_error_in_the_conductance_percent": 0.5}}, "clean_boundary's_specific_resistance_fOhm_m2": {"r²SCAN": 0.627, "PBEsol": 0.625, "LAK": 0.633}, "added_resistance_fOhm_m2": {"r²SCAN": 0.06, "PBEsol": 0.056, "LAK": 0.068}, "added_as_percent_of_the_clean": {"r²SCAN": 10, "PBEsol": 9, "LAK": 11}, "agreement": "All 3 methods with a value have it raise the resistance, by 9% to 11%.", "in_r²SCAN": {"guest's_neighbours_within_1.25_times_its_shortest_bonds_A": {"Ru": [2.64, 2.64, 2.65, 2.7, 2.7, 2.7, 2.72, 2.72, 2.73, 2.73, 2.73, 2.74]}, "widening_over_the_clean_boundary_A": 0.03, "grains'_slide_from_the_start_A": 0.01, "largest_change_in_a_distance_under_3.5_A_from_the_start_A": 0.05, "guest's_Bader_charge_e": 0.85}, "notes_on_the_results": {"doubts": ["In r²SCAN and PBEsol and LAK this cell or the clean one lacks the second, refined self-consistent run, so their difference is less sure."]}}], "the_boundary": {"about": "In r²SCAN, for the clean boundary in the periodic bicrystal. A bond joins atoms within 3.24 Å. An atom is disturbed if its neighbours lie, as a root mean square, over a tenth of the shortest bond from their places in either grain.", "lattice_constants_A": [2.704, 2.704, 4.262], "energy_J_m2": 1.159, "excess_volume_A3_per_A2": 0.14, "repeat's_area_A2": 44.3, "the_boundary's_plane_is": "no mirror or glide plane", "disturbed_atoms_per_nm2": 31.6, "net_bonds_missing_per_nm2": 6.8, "shortest_distances_A": {"bicrystal": {"Ru–Ru": 2.48}, "bulk": {"Ru–Ru": 2.64}}}, "structure_at_2.26_guests_per_nm2": {"guest's_place_among_the_atoms_between_counted_from_0": 27, "repeat_in_the_plane_A": [[6.1959, -3.5772, 0.0], [6.1959, 3.5772, 0.0]], "lower_crystal": {"fills_the_heights_below_A": 4.327, "vectors_A": [[2.6554, -0.511, 0.0], [-0.8851, 2.5551, 0.0], [0.0, 0.0, 4.2623]], "atoms_A": [["Ru", 0.302, 1.531, 5.393], ["Ru", 1.482, 0.509, 7.524]]}, "atoms_between_A": [["Ru", 6.496, -2.044, 5.406], ["Ru", 5.611, 0.508, 5.392], ["Ru", 10.922, -0.515, 5.405], ["Ru", 3.842, -1.533, 5.392], ["Ru", 2.958, 1.02, 5.392], ["Ru", 8.268, -0.002, 5.386], ["Ru", 7.385, 2.553, 5.405], ["Ru", 5.899, 2.048, 7.534], ["Ru", 5.03, -2.553, 7.534], ["Ru", 1.481, 0.5, 7.534], ["Ru", 8.56, 1.535, 7.535], ["Ru", 6.79, -0.517, 7.535], ["Ru", 9.452, -1.024, 7.535], ["Ru", 4.137, -0.002, 7.563], ["Ru", 8.268, -0.001, 9.614], ["Ru", 2.964, 1.027, 9.664], ["Ru", 3.831, -1.532, 9.664], ["Ru", 5.615, 0.5, 9.665], ["Ru", 7.372, 2.538, 9.677], ["Ru", 10.914, -0.496, 9.677], ["Ru", 6.516, -2.047, 9.678], ["Ru", 1.53, 0.44, 11.76], ["Ru", 5.821, 2.035, 11.763], ["Ru", 5.057, -2.479, 11.761], ["Ru", 6.81, -0.529, 11.767], ["Ru", 9.455, -1.003, 11.767], ["Ru", 8.538, 1.525, 11.769], ["W", 4.138, -0.002, 11.866], ["Ru", 8.28, -0.007, 14.019], ["Ru", 3.865, 1.539, 14.099], ["Ru", 2.956, -1.03, 14.101], ["Ru", 5.631, -0.533, 14.101], ["Ru", 6.591, 2.026, 14.127], ["Ru", 10.891, 0.44, 14.128], ["Ru", 7.367, -2.491, 14.13], ["Ru", 1.504, -0.5, 16.202], ["Ru", 5.901, -2.054, 16.202], ["Ru", 5.048, 2.531, 16.202], ["Ru", 9.457, 1.01, 16.206], ["Ru", 6.811, 0.501, 16.206], ["Ru", 8.577, -1.535, 16.208], ["Ru", 4.151, -0.007, 16.226], ["Ru", 8.281, -0.008, 18.321], ["Ru", 2.975, -1.03, 18.326], ["Ru", 5.624, -0.516, 18.326], ["Ru", 3.855, 1.522, 18.326], ["Ru", 7.394, -2.557, 18.332], ["Ru", 6.518, 2.036, 18.332], ["Ru", 10.933, 0.498, 18.332], ["Ru", 9.46, 1.014, 20.47], ["Ru", 1.496, -0.519, 20.461], ["Ru", 5.921, -2.051, 20.461], ["Ru", 4.151, -0.008, 20.473], ["Ru", 8.577, -1.539, 20.47], ["Ru", 6.808, 0.502, 20.47], ["Ru", 5.036, 2.547, 20.461]], "upper_crystal": {"fills_the_heights_above_A": 21.532, "vectors_A": [[2.6554, 0.511, 0.0], [-1.7702, 2.0441, 0.0], [0.0, 0.0, 4.2623]], "atoms_A": [["Ru", 3.266, 4.592, 16.204], ["Ru", 4.741, 4.081, 18.335]]}}, "run_times": ["r²SCAN relaxation between two leads, in our DFT code (105 atoms): 12 s on one H200.", "r²SCAN relaxation of a bicrystal and its third vector, in our DFT code, 4 runs (84 to 252 atoms): 40 to 403 s each on 32 vCPUs (AMD EPYC 9755, Intel Xeon).", "r²SCAN relaxation between two leads, in our DFT code, in which at least one calculation stopped for want of memory: 2,486 s on 32 vCPUs (AMD EPYC 9755).", "r²SCAN relaxation between two leads, in our DFT code, 2 runs (105 to 315 atoms): 563 to 1,057 s each on 32 vCPUs (AMD EPYC, Intel Xeon).", "r²SCAN transmission in our DFT code, 2 runs (161 to 483 atoms): 102 to 1,078 s each on one H100.", "PBEsol transmission in our DFT code (483 atoms): 983 s on one H100.", "LAK transmission in our DFT code, 2 runs (161 to 483 atoms): 118 to 3,692 s each on one H100.", "PBEsol transmission in our DFT code, 2 runs (161 atoms): 869 to 4,070 s each on 32 vCPUs (AMD EPYC, Intel Xeon).", "r²SCAN transmission in our DFT code (161 atoms): 3,477 s on 32 vCPUs (Intel Xeon).", "LAK transmission in our DFT code (161 atoms): 6,393 s on 32 vCPUs (AMD EPYC 9755)."]}